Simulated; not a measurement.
{"formula": "Rb2PtTeSe", "space_group": "Imm2", "property": "relaxed structure and formation energy", "method": {"name": "r²SCAN+rVV10", "program": "our DFT code"}, "notes": ["A learned potential took the relaxation's first steps, and DFT finished it. No distortion of lower symmetry was looked for, except any that an order of spins or orbitals brings, so the crystal may be unstable against one.", "The values with spin–orbit coupling rest on a further run, with no atom moved. All the others leave it out. In our tests on six compounds, our DFT code and VASP differed by 0.01 eV per atom on average in the coupling's effect on the formation energy.", "The hull is built from a list of measured and predicted phases of these elements, in the same method. Most of those were relaxed by a learned potential and then loosely by DFT, which in a few left the potential's cell as it was.", "In our tests the cohesive energies of 22 transition metals missed by 0.4 eV per atom on average, and a compound carries its elements' errors in proportion.", "The formation energy is relative to bcc Rb, fcc Pt, trigonal Te and trigonal Se.", "Our list of phases has no other structure of this formula, so none was compared.", "Without spin–orbit coupling, a narrow gap in r²SCAN+rVV10 of a compound of Sb, Te, Hg or Tl can be too wide as well as too narrow."], "values": {"formation_energy_eV_per_atom": -0.984, "energy_above_hull_meV_per_atom": 16, "cohesive_energy_eV_per_atom": 3.58, "band_gap_eV": 1.19, "gap_is_direct": false, "least_direct_gap_eV": 1.75, "density_g_per_cm3": 6.03, "volume_Å3_per_atom": 31.54, "magnetic_order": "none", "formation_energy_with_spin_orbit_eV_per_atom": -0.964, "band_gap_with_spin_orbit_eV": 1.13, "least_direct_gap_with_spin_orbit_eV": 1.57, "dimensions_of_bonding": 3, "is_polar": true, "nearest_neighbours_Å": {"Pt–Se": 2.52, "Pt–Te": 2.62, "Rb–Te": 3.5}, "neighbours": {"Rb": "3 Te (1 at 3.50 and 2 at 3.67 Å) and 3 Se (2 at 3.52 and 1 at 3.62 Å)", "Pt": "2 Se at 2.52 Å and 2 Te at 2.62 Å [PtSe₂Te₂ square, angles 82 to 101°]", "Te": "2 Pt at 2.62 Å (96° apart) and 6 Rb (2 at 3.50 and 4 at 3.67 Å)", "Se": "2 Pt at 2.52 Å (101° apart) and 6 Rb (4 at 3.52 and 2 at 3.62 Å)"}, "shortest_distances_of_other_pairs_Å": {"Rb–Pt": 3.69, "Rb–Rb": 3.89, "Pt–Pt": 3.89}, "lowest_mixture_of_other_formulas": [{"formula": "Rb2PtSe2", "space_group": "Immm", "share_of_atoms": 0.5, "formation_energy_eV_per_atom": -1.057, "structure_is_from": "the Materials Project"}, {"formula": "Rb2PtTe2", "space_group": "Immm", "share_of_atoms": 0.5, "formation_energy_eV_per_atom": -0.942, "structure_is_from": "the Materials Project"}], "energy_above_that_mixture_meV_per_atom": 16}, "structure": {"cell": {"a": 3.887, "b": 10.382, "c": 7.817}, "sites": [["Rb", "4d", 0, 0.1979, 0], ["Pt", "2a", 0, 0, 0.4746], ["Te", "2b", 0, 0.5, 0.1999], ["Se", "2b", 0, 0.5, 0.7686]], "relaxed_in": "r²SCAN+rVV10", "before_relaxation": {"source": "a calculated one from the Open Quantum Materials Database", "space_group": "Imm2", "cell": {"a": 3.944, "b": 10.574, "c": 7.851}, "sites": [["Rb", "4d", 0, 0.1998, 0], ["Pt", "2a", 0, 0, 0.4776], ["Te", "2b", 0, 0.5, 0.202], ["Se", "2b", 0, 0.5, 0.7719]]}}, "notes_on_the_results": {"notes": ["Through its 2 Te and 2 Se, Pt shares edges with 2 Pt. That count leaves out Rb.", "No moments survive from a start with parallel spins.", "The band gap is indirect, from Γ to a point near k = (0.26, 0.07, 0.49). The least direct gap lies at a point near k = (0.23, 0.04, 0.48). Here k is in the reciprocal axes of the conventional cell."], "on_the_method": {"known_error": "On compounds with a large volume per atom in our tests, it missed measured formation enthalpies by 0.06 eV per atom and volumes by 1.7% on average. Its competing phases and elements may have used any of our builds. Put on one zero, their energies agreed within 0.13 meV per atom in nine of ten, but about one magnetic run in fifty ended in another state."}}, "run_times": {"relaxation_and_ground_state": ["The learned potential PET-MAD, first guess at the structure, which DFT may not use (5 atoms): 11 s on 4 vCPUs (AMD EPYC).", "Our DFT code, r²SCAN+rVV10 single point, 3 runs (5 atoms): from 4 s (45 k-points) to 12 s (288 k-points) on 4 vCPUs (AMD EPYC), summing to 23 s.", "Our DFT code, r²SCAN+rVV10 relaxation (5 atoms, 72 k-points, 6 steps): 11 s on 4 vCPUs (AMD EPYC).", "Our DFT code, r²SCAN+rVV10 single point with band energies, 4 runs (5 atoms, 72 k-points): from 6 s (bands at 30 k-points) to 12 s (bands at 78 k-points) on 4 vCPUs (AMD EPYC), summing to 33 s.", "Our DFT code, r²SCAN+rVV10+SOC single point with band energies (5 atoms, 45 k-points, bands at 12 k-points): 10 s on 4 vCPUs (AMD EPYC).", "Together these used 5.9 vCPU-minutes."]}}